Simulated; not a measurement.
{"formula": "Dy2Co3Ga9", "space_group": "Cmcm", "property": "plasma frequency and Fermi velocity", "method": {"name": "r²SCAN", "program": "Our DFT code and BoltzTraP2 26.3.1", "known_error": "In our tests on 28 metals, its plasma frequencies missed the measured ones by 13% in the median and were mostly too high, most of all in the magnets Fe and FeSn, at 1.7 and 2.6 times the measured."}, "notes": ["BoltzTraP2 interpolated the bands from 596 irreducible k-points. The sums over the Fermi surface are at 300 K, without spin–orbit coupling. The plasma frequency is Drude's, unscreened. All electrons are taken to have one mean free path λ, which isn't calculated. Correlations that make electrons heavier are left out.", "The remaining notes are on the crystal's structure and ground state.", "Dy is calculated as trivalent, with its 4f electrons held in the core, so their moment and levels are left out. Its PAW file is pslibrary's, regenerated with an added f projector that was set by agreement with VASP."], "structure": {"cell": {"a": 12.584, "b": 7.291, "c": 9.353}, "sites": [["Dy", "8g", 0.1648, 0.1673, 0.25], ["Co", "4a", 0, 0, 0], ["Co", "8e", 0.329, 0, 0], ["Ga", "4c", 0, 0.8775, 0.25], ["Ga", "8f", 0, 0.3352, 0.0587], ["Ga", "8g", 0.1063, 0.5584, 0.25], ["Ga", "16h", 0.1661, 0.1677, 0.5703]], "relaxed_in": "r²SCAN", "starting_structure": "a calculated one from the Materials Project"}, "values": {"plasma_frequency_eV": 2.9, "rms_fermi_velocity_1e5_m_per_s": 3.75, "resistivity_times_mean_free_path_1e-16_ohm_m2": 23.5, "lowest_plasma_frequency_eV": 2.23, "highest_plasma_frequency_eV": 3.25, "resistivity_times_mean_free_path_along_best_axis_1e-16_ohm_m2": 19.1, "resistivity_times_mean_free_path_along_worst_axis_1e-16_ohm_m2": 39.9}, "ground_state": {"method": "r²SCAN", "program": "our DFT code", "energy_above_hull_meV_per_atom": 0, "magnetic_order_without_4f_moments": "none"}, "notes_on_the_results": {"notes": ["The plasma frequency is 3.25 eV along a, 3.13 along b and 2.23 along c, with a root mean square of 2.90. On their own k-mesh, these sums have 0.35 states per eV and atom at the Fermi level.", "The resistivity times λ is 19.1 × 10⁻¹⁶ Ω m² along a, 19.9 along b and 39.9 along c, with a harmonic mean of 23.5."]}, "run_times": {"this_property": ["Our DFT code, r²SCAN single point with band energies, 7 runs (28 atoms, 128 k-points): from 24 s (bands at 40 k-points) to 1.9 min (bands at 320 k-points) on 16 vCPUs, summing to 9.5 min.", "BoltzTraP2, band interpolation and Boltzmann transport, 4 runs (28 atoms, 7 bands): from 2 s (40 irreducible k-points) to 5 s (596 irreducible k-points) on 4 vCPUs (AMD EPYC), summing to 14 s.", "Together these used 2.5 vCPU-hours."]}}